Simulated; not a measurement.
{"formula": "La4ScZn", "space_group": "P4/mmm", "property": "Bader charges", "method": {"name": "r²SCAN, with Bader's analysis of the density", "program": "our DFT code", "known_error": "In our tests on over 100 crystals, our DFT code's and VASP's mean charges of an element differed by 0.01 e in the median, and by about 0.3 e at most, in perchlorates, where our DFT code's match a calculation with all the electrons."}, "notes": ["Sites are numbered by element in the order of the structure's list, and are given only where an element's atoms differ by 0.05 e or more.", "A Bader charge is not an oxidation state: in a salt it's usually smaller, and in an alloy it also counts how the atoms share the space.", "Our own script averages the atoms' charges, and gives any maximum of the density on a bond between two like atoms of a non-metal or metalloid to those atoms.", "Electrons between the atoms, as in an electride, count as an atom's unless the density has a maximum there.", "The remaining notes are on the crystal's structure and ground state.", "r²SCAN can give a metal moments that are too large, or that the real one lacks, and can choose the wrong order."], "structure": {"cell": {"a": 3.742, "c": 13.735}, "sites": [["La", "2g", 0, 0, 0.3658], ["La", "2h", 0.5, 0.5, 0.172], ["Sc", "1a", 0, 0, 0], ["Zn", "1d", 0.5, 0.5, 0.5]], "relaxed_in": "r²SCAN", "starting_structure": "a calculated one from the Alexandria database"}, "values": {"mean_charges_e": {"La": 0.37, "Sc": -0.21, "Zn": -1.25}, "charges_of_unlike_sites_e": {"La1": 0.63, "La2": 0.1}, "mean_basin_volumes_Å3": {"La": 33.2, "Sc": 31.3, "Zn": 28.1}}, "ground_state": {"method": "r²SCAN", "program": "our DFT code", "energy_above_hull_meV_per_atom": 55, "magnetic_order": "ferrimagnetic"}, "run_times": {"this_property": ["Our DFT code, r²SCAN single point with Bader charges (6 atoms, 676 k-points, spin-polarised): 53 s on 4 vCPUs (AMD EPYC)."]}}